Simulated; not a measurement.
{"material": "amorphous Ta₈₇Si₁₃ oxide", "family": "amorphous high-κ oxides", "design": {"base": "Ta", "second": "Si", "second_percent": 13, "third": null, "third_percent": 0, "fourth": null, "fourth_percent": 0, "nitrogen": 0}, "nominal_atomic_percent": {"O": 70.89, "Si": 3.78, "Ta": 25.33}, "method": "One cell of this glass, which learned potentials quenched from the melt and DFT then relaxed. One cell's values scatter about the glass's. Springs kept the hot anions from pairing. So fast a quench leaves more disorder than a real glass has, and the composition may really crystallise or unmix. VASP then calculated the cells in r²SCAN+rVV10 at one k-point, without spin. A cell counts as relaxed if no force is over 0.15 eV/Å. A learned potential proposes how the ions follow a strain or a field, and directions in which it slides are pinned. That can leave one cell's modulus a fifth too high. The moduli are Voigt's averages, an upper bound. Neighbours are counted within 1.32 times the cation's usual distance to its three nearest anions, and their means are over the cations. The mean bond length averages each kind of bond's median. The formation energy is from the elements' crystals and molecules, whose runs had their own cutoff and k-meshes, with no correction. The electrons' responses are plain r²SCAN's. The spectrum is of independent electrons on a finer mesh, with the empty bands raised by HSE06's shift. Tauc's line is fitted where α is 30,000 to 200,000 per cm, and no gap is given where it ends well below the cells' lowest transitions. The index is at 633 nm, from ε∞ in a finite field, with that spectrum's dispersion.", "check_against_measurements": {"summary": "Against measurements on dense films and bulk glasses of oxides and oxynitrides, this method's mean error, and its root-mean-square error in a change, were: density 1% low and 5% (45 cases); Young's modulus 18% low and 21% (29 cases); index 1% high and 3% (34 cases); dielectric constant κ 3% low and 37% (76 cases); Tauc gap 13% low and 23% (31 cases, and 1 with no value). Over amorphous materials of all sorts, they were 1% high and 2% for 50 bond lengths, and 1% high and 13% for 53 coordination numbers. No formation energy or thermal conductivity was compared.", "properties": {"density": {"bar": "met", "least_change_taken_as_resolved": "12%"}, "Young's modulus": {"bar": "missed, with an error in a change of 21% (23% among films), against a bar of 11% and 64% for predicting no change", "least_change_taken_as_resolved": "26%"}, "refractive index": {"bar": "missed, with an error in a change of 4.1% among films, against a bar of 3.5% and 19% for predicting no change", "least_change_taken_as_resolved": "7%"}, "dielectric constant κ": {"bar": "missed, with an error in a change of 37% (45% among films), against a bar of 15% and 90% for predicting no change", "least_change_taken_as_resolved": "57%"}, "Tauc gap": {"bar": "missed, with an error in a change of 23%, against a bar of 9% and 39% for predicting no change", "least_change_taken_as_resolved": "26%"}, "mean bond length": {"bar": "missed, with an error in a change of 2.7% among films, against a bar of 2% and 22% for predicting no change", "least_change_taken_as_resolved": "4%"}, "mean coordination number": {"bar": "missed, with an error in a change of 13% (15% among films), against a bar of 10% and 69% for predicting no change", "least_change_taken_as_resolved": "17%"}}}, "atoms_in_the_cell": {"O": 73, "Si": 4, "Ta": 26}, "density_g_per_cm3": 6.794, "youngs_modulus_gpa": 78.708, "mean_coordination": 5.233, "mean_bond_length_angstrom": 1.905, "formation_energy_ev_per_atom": -3.013, "static_dielectric_constant": 16.709, "refractive_index": 2.027, "tauc_gap_ev": 4.699, "bulk_modulus_gpa": 63.83, "shear_modulus_gpa": 30.401, "electronic_dielectric_constant": 3.949, "hse06_gap_between_levels_at_gamma_ev": 4.772, "failures": [], "structure_from_the_learned_potential": {"cubic_cell_side_angstrom": 11.388, "positions_angstrom": {"O": [[7.957, 6.744, 6.219], [8.738, 9.02, 11.004], [8.919, 4.991, 4.382], [11.061, 5.285, 6.139], [8.704, 8.009, 2.188], [8.431, 3.636, 2.1], [6.457, 9.179, 7.02], [5.689, 2.374, 3.663], [10.508, 7.745, 6.624], [10.392, 10.042, 7.789], [9.542, 3.496, 10.742], [1.111, 8.758, 3.083], [4.044, 3.971, 9.083], [2.159, 5.262, 7.538], [4.648, 4.76, 3.223], [1.926, 3.673, 5.137], [11.348, 10.11, 10.381], [0.034, 3.894, 8.821], [1.698, 2.805, 10.617], [6.767, 3.363, 10.282], [3.402, 7.0, 2.363], [0.648, 5.701, 1.052], [8.861, 0.651, 0.711], [1.922, 0.378, 6.104], [11.035, 7.493, 9.638], [11.135, 8.029, 0.87], [5.971, 4.364, 1.202], [5.808, 7.666, 1.066], [1.973, 7.638, 6.087], [8.027, 0.16, 7.007], [10.212, 7.505, 4.056], [6.77, 9.239, 4.114], [9.653, 1.451, 2.98], [0.678, 0.831, 4.023], [9.045, 9.664, 5.51], [3.505, 7.83, 8.532], [0.177, 9.966, 5.412], [10.716, 0.869, 6.418], [4.35, 6.27, 11.106], [0.797, 3.198, 1.965], [3.801, 8.679, 4.688], [10.912, 3.283, 4.288], [5.244, 7.081, 6.448], [6.394, 0.149, 10.515], [8.538, 8.078, 8.503], [9.153, 2.478, 8.295], [5.977, 7.877, 9.391], [6.275, 0.309, 5.175], [8.901, 10.96, 9.492], [3.721, 10.143, 7.134], [6.966, 10.052, 1.417], [1.797, 0.052, 8.862], [3.042, 2.329, 3.005], [4.362, 1.607, 6.348], [6.12, 6.728, 3.319], [8.105, 5.831, 0.103], [2.595, 0.213, 0.01], [3.395, 4.335, 1.172], [10.147, 10.38, 2.368], [10.905, 1.411, 9.555], [5.794, 4.239, 5.57], [2.348, 8.053, 10.992], [6.42, 2.641, 7.493], [7.964, 2.448, 5.119], [0.05, 0.773, 0.894], [4.844, 1.647, 0.859], [3.428, 5.988, 5.028], [4.472, 9.772, 10.848], [1.167, 6.207, 4.029], [4.245, 0.983, 9.186], [1.751, 5.378, 10.299], [2.228, 2.388, 7.817], [6.612, 5.516, 8.307]], "Si": [[10.27, 2.952, 9.417], [10.122, 0.529, 1.771], [0.477, 0.165, 5.499], [10.406, 9.286, 6.318]], "Ta": [[2.419, 7.636, 3.828], [2.014, 3.881, 8.836], [6.965, 8.43, 2.412], [10.624, 8.589, 2.529], [7.234, 10.197, 5.701], [6.938, 7.387, 7.803], [4.913, 6.006, 1.547], [0.864, 7.008, 11.011], [9.508, 0.645, 7.917], [9.651, 6.375, 5.432], [5.255, 5.798, 4.821], [1.516, 5.408, 5.758], [4.276, 7.977, 10.246], [7.923, 4.126, 0.322], [4.655, 2.957, 2.261], [9.092, 3.126, 3.807], [3.644, 8.343, 6.634], [4.433, 0.314, 10.883], [7.864, 10.743, 11.24], [6.032, 2.171, 5.604], [1.661, 4.155, 0.584], [3.126, 0.626, 7.522], [0.892, 0.327, 10.521], [5.876, 3.864, 8.761], [9.888, 9.03, 9.52], [1.228, 2.605, 3.708]]}}, "structure_relaxed_by_dft": {"cubic_cell_side_angstrom": 11.352, "positions_angstrom": {"O": [[7.924, 6.726, 6.193], [8.719, 9.016, 10.96], [8.862, 4.968, 4.376], [11.019, 5.234, 6.137], [8.649, 8.008, 2.14], [8.455, 3.626, 2.1], [6.333, 9.129, 6.982], [5.742, 2.367, 3.658], [10.5, 7.714, 6.593], [10.378, 10.042, 7.757], [9.501, 3.548, 10.694], [1.101, 8.738, 3.071], [4.039, 3.928, 9.07], [2.177, 5.28, 7.532], [4.638, 4.722, 3.247], [1.944, 3.645, 5.146], [11.314, 10.116, 10.36], [0.04, 3.926, 8.792], [1.672, 2.759, 10.578], [6.751, 3.327, 10.294], [3.349, 6.911, 2.362], [0.624, 5.658, 1.023], [8.809, 0.706, 0.692], [1.899, 0.466, 6.012], [11.047, 7.487, 9.575], [11.117, 7.991, 0.845], [5.962, 4.3, 1.244], [5.638, 7.705, 1.032], [1.972, 7.624, 6.081], [7.963, 0.145, 6.989], [10.166, 7.447, 4.004], [6.754, 9.202, 4.065], [9.579, 1.413, 3.006], [0.63, 0.785, 3.928], [8.997, 9.616, 5.502], [3.598, 7.823, 8.554], [0.181, 9.922, 5.379], [10.646, 0.865, 6.34], [4.393, 6.146, 11.049], [0.81, 3.186, 2.002], [3.844, 8.605, 4.683], [10.894, 3.247, 4.31], [5.235, 7.0, 6.471], [6.383, 0.196, 10.401], [8.525, 8.1, 8.43], [9.117, 2.52, 8.227], [6.042, 7.857, 9.43], [6.228, 0.291, 5.126], [8.879, 10.94, 9.439], [3.636, 10.125, 7.094], [6.908, 10.054, 1.366], [1.743, 0.104, 8.804], [3.065, 2.29, 3.03], [4.353, 1.612, 6.33], [6.092, 6.694, 3.249], [7.987, 5.864, 0.154], [2.592, 0.217, 11.347], [3.392, 4.297, 1.198], [10.108, 10.348, 2.304], [10.835, 1.439, 9.515], [5.768, 4.21, 5.588], [2.41, 7.996, 11.001], [6.421, 2.598, 7.505], [7.972, 2.423, 5.174], [0.032, 0.833, 0.893], [4.853, 1.615, 0.872], [3.422, 5.96, 5.034], [4.493, 9.751, 10.851], [1.145, 6.196, 4.044], [4.207, 0.965, 9.134], [1.81, 5.35, 10.286], [2.209, 2.413, 7.755], [6.62, 5.491, 8.305]], "Si": [[10.221, 2.986, 9.367], [10.063, 0.548, 1.758], [0.457, 0.163, 5.431], [10.371, 9.26, 6.297]], "Ta": [[2.411, 7.624, 3.84], [2.023, 3.886, 8.811], [6.901, 8.426, 2.355], [10.575, 8.554, 2.497], [7.176, 10.154, 5.686], [6.91, 7.358, 7.788], [4.874, 5.953, 1.563], [0.895, 6.98, 10.958], [9.467, 0.672, 7.863], [9.624, 6.347, 5.421], [5.257, 5.777, 4.813], [1.513, 5.379, 5.755], [4.353, 7.924, 10.309], [7.89, 4.14, 0.354], [4.68, 2.922, 2.268], [9.079, 3.106, 3.832], [3.647, 8.303, 6.654], [4.44, 0.308, 10.841], [7.836, 10.748, 11.167], [6.04, 2.161, 5.618], [1.652, 4.115, 0.593], [3.089, 0.647, 7.479], [0.886, 0.385, 10.494], [5.876, 3.838, 8.765], [9.882, 9.022, 9.483], [1.258, 2.557, 3.724]]}}, "run_times": ["melt and quench on the learned potential PET-MAD-S 1.6 (with VASP's single points, to correct its pressure), 5 runs (103 atoms): 3,853 to 8,124 s each on 4 vCPUs (AMD EPYC, Intel Xeon).", "r²SCAN+rVV10 relaxation in VASP, 6 runs (100 to 103 atoms): 278 to 2,925 s each on 16 vCPUs (AMD EPYC, Intel Xeon).", "r²SCAN response to a field in VASP, 4 runs (103 atoms): 1,064 to 2,013 s each on 16 vCPUs (AMD EPYC, Intel Xeon).", "r²SCAN response to a field in VASP (again, by damped steps, as the Born charges had missed their sum rule) (103 atoms): 3,496 s on 16 vCPUs (Intel Xeon).", "r²SCAN+rVV10 force constants in VASP, 4 runs (103 atoms): 669 to 1,070 s each on 16 vCPUs (AMD EPYC).", "r²SCAN+rVV10 elastic constants in VASP, 6 runs (100 to 103 atoms): 776 to 1,326 s each on 16 vCPUs (AMD EPYC, Intel Xeon).", "HSE06 levels in VASP, 4 runs (103 atoms): 207 to 348 s each on 16 vCPUs (AMD EPYC, Intel Xeon).", "r²SCAN optical spectrum in VASP, 4 runs (103 atoms): 545 to 918 s each on 16 vCPUs (AMD EPYC, Intel Xeon).", "melt and quench on the learned potential PET-MAD-S 1.6 (100 atoms): 5,148 s on 4 vCPUs (Intel Xeon)."]}